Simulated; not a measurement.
{"formula": "Sr5(BO3)3Br", "space_group": "C222_1", "property": "large polarons", "method": {"name": "r²SCAN, by Fröhlich's model and Feynman's solution of it, from the band masses, the Born charges and the vibrations at Γ", "program": "dft", "known_error": "In our tests on six simple semiconductors and halides, the electrons' coupling lay within 20% of the value that follows from measurements in five (listed by Devreese, arXiv:cond-mat/0004497) and was half of it in CuCl (whose measured phonon we took from memory), and holes, edges of d or f bands and compounds of Pb, Bi or Po weren't tested."}, "notes": ["Spin–orbit coupling is left out. Where an edge is made of the levels of Br, other than s levels, it can change that carrier's mass severalfold, and the other values change with the mass.", "Masses are in electron masses, at the polar phonons' energy from each band edge, and α is the Fröhlich coupling. The model leaves out short-range forces, which can trap a carrier whatever its α.", "Here k is in the reciprocal vectors of the cell that is given.", "The remaining notes are on the crystal's structure and ground state.", "The gap in r²SCAN is typically 20 to 30% too narrow, by our tests."], "caution": "Some of these results are doubtful; see the notes after them.", "values": {"electron_frohlich_coupling": 3.16, "electron_polaron_binding_meV": 145, "electron_polaron_mass_m_e": 1.0, "hole_frohlich_coupling": 8.59, "hole_polaron_binding_meV": null, "hole_polaron_mass_m_e": null, "mean_longitudinal_polar_phonon_meV": 44}, "structure": {"cell": {"a": 10.052, "b": 14.142, "c": 7.584}, "sites": [["Sr", "4a", 0.2423, 0, 0], ["Sr", "4b", 0, 0.3631, 0.25], ["Sr", "4b", 0, 0.6355, 0.25], ["Sr", "8c", 0.1375, 0.1305, 0.4282], ["B", "4a", 0.627, 0, 0], ["B", "8c", 0.1947, 0.2113, 0.0278], ["O", "4a", 0.4887, 0, 0], ["O", "8c", 0.1174, 0.1469, 0.1166], ["O", "8c", 0.1429, 0.2988, 0.986], ["O", "8c", 0.1738, 0.3112, 0.4856], ["O", "8c", 0.1918, 0.498, 0.8399], ["Br", "4b", 0, 0.9378, 0.25]], "relaxed_in": "r²SCAN", "starting_structure": "a calculated one from the Materials Project"}, "ground_state": {"method": "r²SCAN", "program": "dft", "energy_above_hull_meV_per_atom": 10, "magnetic_order": "none"}, "notes_on_the_results": {"notes": ["ε∞ is 3.00 and ε₀ is 10.4, and 1/ε∞ − 1/ε₀, as a mean over directions, is 0.237. The longitudinal polar modes that screen most lie between 22 and 162 meV. One mean stands for them only roughly.", "Electrons, at Γ: the conductivity mass is 0.51, and α uses ⟨√m⟩² = 0.51. Summed over the polar modes, α is 3.16, and with a mean phonon of 44 meV the length √(ħ/2mω) is 13.1 Å. The polaron is bound by 145 meV, and its mass is 1.0.", "Holes, at the zone-boundary point k = (0.5, 0.5, 0): the conductivity mass is 2.8, and α uses ⟨√m⟩² = 3.6. Summed over the polar modes, α is 8.59, and with a mean phonon of 43 meV the length √(ħ/2mω) is 4.9 Å. The polaron is bound by 463 meV, and its mass is 660. With the band's anisotropy, the coupling is taken to add to the polaron's mass as α = 11.55 would in a round band. By direction and band, the masses run from about 1.6 to 31 or more, so one mass stands for them only roughly. The polaron's binding and mass count as no value, since so strongly coupled a carrier may well trap itself and hop, which a large polaron's model doesn't describe."]}, "run_times": {"this_property": ["r²SCAN DFPT Γ-point phonons, permittivity and Born charges with their ground state (36 atoms, 3×3×3 k-mesh, further k-points of its own for the field's response): 2.6 min on 16 vCPUs (AMD EPYC).", "r²SCAN single point with band energies, 2 runs (36 atoms, 3×3×3 k-mesh): 28 s (bands at 56 k-points) and 34 s (bands at 91 k-points) on 16 vCPUs (AMD EPYC).", "Together these used 58 vCPU-minutes."]}}